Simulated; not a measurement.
{"formula": "Cs2Cd3ScF12", "space_group": "R-3m", "property": "Bader charges", "method": {"name": "r²SCAN, with Bader's analysis of the density", "program": "our DFT code", "known_error": "In our tests on over 100 crystals, our DFT code's and VASP's mean charges of an element differed by 0.01 e in the median, and by about 0.3 e at most, in perchlorates, where our DFT code's match a calculation with all the electrons."}, "notes": ["Sites are numbered by element in the order of the structure's list, and are given only where an element's atoms differ by 0.05 e or more.", "A Bader charge is not an oxidation state: in a salt it's usually smaller, and in an alloy it also counts how the atoms share the space.", "Our own script averages the atoms' charges, and gives any maximum of the density on a bond between two like atoms of a non-metal or metalloid to those atoms.", "Electrons between the atoms, as in an electride, count as an atom's unless the density has a maximum there.", "The remaining notes are on the crystal's structure and ground state.", "r²SCAN can give a metal moments that are too large, or that the real one lacks, and can choose the wrong order."], "caution": "The crystal's structure or ground state is in some doubt; see the notes after the results.", "values": {"mean_charges_e": {"Cs": 0.95, "Cd": 1.58, "Sc": 2.25, "F": -0.74}, "charges_of_unlike_sites_e": {"F1": -0.79, "F2": -0.7}, "mean_basin_volumes_Å3": {"Cs": 42.0, "Cd": 13.7, "Sc": 8.0, "F": 16.9}}, "structure": {"cell": {"a": 7.815, "c": 19.488}, "sites": [["Cs", "6c", 0, 0, 0.3557], ["Cd", "9d", 0.5, 0, 0.5], ["Sc", "3a", 0, 0, 0], ["F", "18h", 0.1238, 0.8762, 0.9431], ["F", "18h", 0.1306, 0.8694, 0.1997]], "relaxed_in": "r²SCAN", "starting_structure": "a calculated one from the Alexandria database"}, "ground_state": {"method": "r²SCAN", "program": "our DFT code", "energy_above_hull_meV_per_atom": 41, "magnetic_order": "ferromagnetic", "kind_of_order_is_decided_in_this_method": false}, "notes_on_the_results": {"notes": ["The basins leave out 2% of the cell, where the density is under 0.001 electrons per bohr³.", "The remaining notes are on the crystal's structure and ground state.", "The magnetic order is undecided, since a rougher run with opposed spins, which are slight within the atomic spheres, ended near or below parallel spins and wasn't followed up.", "The crystal's carriers and moments are those of holes in its anions' p bands. A functional without exact exchange spreads such holes too far, and so can a hybrid on the same symmetric structure. A real crystal would probably trap them, on single anions or in bonds between two, and not be a magnetic metal."]}, "run_times": {"this_property": ["Our DFT code, r²SCAN single point with Bader charges (18 atoms, 320 k-points, spin-polarised): 49 s on 16 vCPUs (Intel Xeon)."]}}